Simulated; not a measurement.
{"formula": "Mg3RhAu2Ga3", "space_group": "P-62m", "property": "electric field gradients and quadrupole couplings", "method": {"name": "r²SCAN", "program": "dft", "known_error": "These runs use's own PAW data, which differ from the ground state's."}, "notes": ["The gradients are for atoms at rest. Vzz is the tensor's principal value of largest size. A coupling is the size of eQVzz/h, for the isotope's tabulated quadrupole moment Q (Stone, IAEA, INDC(NDS)-0833, 2021).", "Spin–orbit coupling is left out, which can move the gradients at and beside Au. In our tests it moved some heavy elements' by next to nothing, and Bi's in Bi₂Se₃ by over half."], "caution": "Some of these results are doubtful; see the notes after them.", "structure": {"cell": {"a": 7.336, "c": 3.259}, "sites": [["Mg", "3f", 0.3821, 0, 0], ["Rh", "1a", 0, 0, 0], ["Au", "2d", "1/3", "2/3", 0.5], ["Ga", "3g", 0.7307, 0, 0.5]], "relaxed_in": "r²SCAN", "starting_structure": "a calculated one, made by putting other elements into a structure from the Materials Project or the Crystallography Open Database and relaxing it with the learned potential PET-OMat"}, "values": {"sites": {"Mg": {"Vzz_1e21_V_per_m2": 0.61, "asymmetry": 0.47, "isotope": "25Mg", "quadrupole_coupling_size_MHz": 2.95, "highest_NQR_line_MHz": 0.85}, "Rh": {"Vzz_1e21_V_per_m2": 7.86, "asymmetry": 0.0}, "Au": {"Vzz_1e21_V_per_m2": 20.7, "asymmetry": 0.0, "Vzz_axis": "along c", "isotope": "197Au", "quadrupole_coupling_size_MHz": 274, "highest_NQR_line_MHz": 137}, "Ga": {"Vzz_1e21_V_per_m2": -4.43, "asymmetry": 0.04, "isotope": "69Ga", "quadrupole_coupling_size_MHz": 18.3, "highest_NQR_line_MHz": 9.17}}}, "ground_state": {"method": "r²SCAN", "program": "dft", "energy_above_hull_meV_per_atom": 8, "magnetic_order": "none"}, "notes_on_the_results": {"notes": ["By Löwdin's projections in the DFT code, Au's d orbitals hold 9.72 electrons, and dxy + dx²−y² − (dxz + dyz)/2 − dz² is −0.07, with z along the axis of Vzz. These counts move charge from anions to cations, so they compare only between sites with like neighbours, and to about 0.03 electron. A positive imbalance makes Vzz more positive, but uneven p orbitals, which aren't counted, often outweigh it.", "The gradient at Au is less sure than the known error says. Those of linear gold(I) were 11 to 38% too small, and those of square-planar gold(III) up to 1.9 mm/s off, most of all where the measured one is near zero.", "At Mg, Rh and Ga, a coarser mesh of k-points may change the gradient by up to a quarter, or by 0.04 × 10²¹ V/m² where it is small."]}, "run_times": {"this_property": ["r²SCAN single point with electric field gradients (9 atoms, 3,025 k-points): 1.7 min on 4 vCPUs (Intel Xeon).", "r²SCAN single point with electric field gradients on a coarser k-mesh as a check (9 atoms, 1,620 k-points): 80 s on 4 vCPUs (Intel Xeon).", "r²SCAN single point (9 atoms, 735 k-points): 31 s on 4 vCPUs (AMD EPYC).", "Together these used 14 vCPU-minutes."]}}